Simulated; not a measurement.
{"material": "P-3m1 PtSe₂(0001) on Fm-3m Au(111)", "family": "joints between two conductors", "design": {"substrate": "Au", "film": "PtSe2", "fit": 1}, "method": "One abrupt interface between two stoichiometric slabs in vacuum, at 0 K, with the film strained to the substrate. Each crystal was relaxed beforehand in r²SCAN+rVV10 in VASP. The learned potential PET-MAD ranked its faces and endings, and with D3 chose the arrangement, and but for a ferromagnet set the film's thinning and inner displacements and each slab's far face, which DFT holds as they are. r²SCAN+rVV10 in our DFT code (PAW, 480 eV, dipole correction) relaxed up to 6 Å on each side of the interface, and the same atoms of each slab alone, for up to three pairs of endings. The values are those of the pair with the highest work of separation less what its two cuts cost in the potential.", "check_against_measurements": {"summary": "The works were compared with published values for 30 pairs. The 6 pairs of solid elements, whose values rest on estimated surface energies, were 0.27 J/m² off (root mean square), but the 24 of a metal on a carbide, nitride or boride, mostly measured as liquid drops and then raised by 28% (the median by which the solid metals' calculated surface energies exceed their liquids' measured surface tensions), were 1.3 J/m² too high on average, and their differences hardly beat predicting none (1.15 against 1.26 J/m²). The work functions of 41 faces, nearly all of elements, were 0.31 eV off, and 0.11 eV too low on average. Works between other compounds, and the distance, are unchecked. About a fifth of the library was added after this comparison: most of its magnets, ordered alloys and semimetals, every crystal of over 24 atoms, and those with Pr, Nd or a noble gas.", "properties": {"work of separation": {"bar": "missed, with an error in a change of 1.18 J/m², against a bar of 0.45 and 1.44 for predicting no change", "least_change_taken_as_resolved": "1.45 J/m²"}, "contact potential": {"bar": "missed, with an error in a change of 0.41 eV, against a bar of 0.30 and 0.82 for predicting no change", "least_change_taken_as_resolved": "0.45 eV"}}}, "warnings": ["Nothing tests whether the two crystals would react, or whether this interface could be grown. Other faces, endings or oxygen contents can give very different values."], "substrate": {"formula": "Au", "space_group": "Fm-3m", "lattice_lengths_A": [4.112, 4.112, 4.112], "face": "(111)", "cells_in_the_ending": 1, "outer_planes_before_relaxing": "Au, Au at 2.4 Å", "bare_work_function_eV": 5.25}, "film": {"formula": "PtSe2", "space_group": "P-3m1", "lattice_lengths_A": [3.73, 3.73, 5.346], "face": "(0001)", "cells_in_the_ending": 1, "outer_planes_before_relaxing": "Se, Pt at 1.3 Å, Se at 2.6 Å", "bare_work_function_eV": 5.02}, "fit": "4 cells of PtSe₂(0001) on 7 of Au(111), with [1-210] along [2-31], in 51.2 Å² and 71 atoms; the film is strained by +3.1% and +3.1% in the plane and −4.6% along its normal", "values": {"work_of_separation_J_per_m2": 0.95, "shortest_distance_across_A": 2.63, "contact_potential_eV": -0.24}, "standard_errors": {}, "definitions": {"work_of_separation_J_per_m2": "The energy to part the interface into two relaxed slabs, with the film still strained.", "shortest_distance_across_A": "The shortest distance between an atom of the substrate and one of the film.", "contact_potential_eV": "The film's work function less the substrate's, on the bare faces that join."}, "search": ["the learned potential PET-MAD, with D3's dispersion, relaxed 32 placings, and has a work of separation of 0.83 J/m² for this one", "PtSe₂ ends, before relaxing and in one cell of its face, in Se, Pt at 1.3 Å, Se at 2.6 Å"], "other_endings": [], "bonding": "shortest distance across 2.63 Å (Se–Au, the film's atom first); contacts within 1.17 times their covalent radii and 0.7 Å of both atoms' shortest: Se–Au 5.9 per nm² at 2.63–2.70 Å", "structure": {"cell_A": [[-1.454, 7.554, 0.0], [-5.815, -5.036, 0.0], [0.0, 0.0, 38.4]], "symbols": "Au Au Au Au Au Au Au Au Au Au Au Au Au Au Au Au Au Au Au Au Au Au Au Au Au Au Au Au Au Au Au Au Au Au Au Se Pt Se Se Pt Se Se Pt Se Se Pt Se Se Pt Se Se Pt Se Se Pt Se Se Pt Se Se Pt Se Se Pt Se Se Pt Se Se Pt Se", "substrate_atoms": 35, "positions_from_the_learned_potential_A": [[-4.36, -0.84, 6.85], [-4.36, -2.52, 9.27], [-2.91, -1.68, 11.64], [-4.37, -0.83, 14.01], [-4.35, -2.51, 16.36], [-5.81, 1.68, 6.85], [-5.81, -0.0, 9.27], [-4.36, 0.84, 11.64], [-5.81, 1.68, 14.08], [-5.82, 0.0, 16.45], [-2.91, 1.68, 6.85], [-2.91, -0.0, 9.27], [-1.45, 0.84, 11.64], [-2.91, 1.67, 14.01], [-2.91, -0.0, 16.38], [-4.36, 4.19, 6.85], [-4.36, 2.51, 9.27], [-2.91, 3.36, 11.64], [-4.36, 4.19, 14.01], [-4.33, 2.53, 16.45], [-5.81, -3.36, 6.85], [-1.45, 7.55, 9.27], [-5.81, 3.36, 11.64], [-5.81, -3.35, 14.0], [-5.81, -5.01, 16.45], [-1.45, 4.19, 6.85], [-1.45, 2.51, 9.27], [-5.81, -1.68, 11.64], [-1.46, 4.21, 14.01], [-1.45, 2.53, 16.37], [-1.45, -0.84, 6.85], [-2.91, 5.03, 9.27], [-1.45, 5.88, 11.64], [-1.43, -0.82, 14.02], [-2.91, 5.06, 16.39], [-1.26, 2.57, 31.55], [-1.99, 0.48, 30.31], [-3.44, 2.15, 29.08], [-1.26, 2.57, 26.45], [-1.99, 0.47, 25.21], [-3.45, 2.15, 23.97], [-1.27, 2.57, 21.46], [-2.0, 0.46, 20.24], [-3.48, 2.18, 18.99], [-4.89, 3.83, 31.55], [-5.62, 1.74, 30.31], [-5.62, -4.14, 29.08], [-4.9, 3.83, 26.45], [-5.63, 1.73, 25.21], [-5.63, -4.14, 23.97], [-4.9, 3.85, 21.47], [-5.63, 1.73, 20.27], [-5.65, -4.2, 18.99], [-1.99, 6.35, 31.55], [-2.71, 4.25, 30.31], [-2.71, -1.62, 29.08], [-1.99, 6.35, 26.45], [-2.72, 4.25, 25.21], [-2.72, -1.62, 23.97], [-2.0, 6.34, 21.49], [-2.73, 4.26, 20.23], [-2.72, -1.62, 18.95], [-4.17, 0.06, 31.55], [-4.89, -2.04, 30.31], [-6.35, -0.36, 29.08], [-4.17, 0.05, 26.45], [-4.9, -2.04, 25.21], [-6.35, -0.36, 23.97], [-4.16, 0.05, 21.48], [-4.89, -2.05, 20.22], [-6.32, -0.35, 19.01]], "relaxed_positions_A": [[-4.36, -0.84, 6.85], [-4.36, -2.52, 9.27], [-2.91, -1.68, 11.64], [-4.37, -0.82, 13.99], [-4.33, -2.53, 16.34], [-5.81, 1.68, 6.85], [-5.81, -0.0, 9.27], [-4.36, 0.84, 11.64], [-5.8, 1.69, 14.06], [-5.81, -0.01, 16.42], [-2.91, 1.68, 6.85], [-2.91, -0.0, 9.27], [-1.45, 0.84, 11.64], [-2.9, 1.68, 13.98], [-2.92, 0.01, 16.35], [-4.36, 4.19, 6.85], [-4.36, 2.51, 9.27], [-2.91, 3.36, 11.64], [-4.35, 4.19, 13.99], [-4.31, 2.54, 16.42], [-5.81, -3.36, 6.85], [-1.45, 7.55, 9.27], [-5.81, 3.36, 11.64], [-5.8, -3.35, 13.98], [-5.81, -5.01, 16.42], [-1.45, 4.19, 6.85], [-1.45, 2.51, 9.27], [-5.81, -1.68, 11.64], [-1.45, 4.22, 13.99], [-1.43, 2.53, 16.32], [-1.45, -0.84, 6.85], [-2.91, 5.03, 9.27], [-1.45, 5.88, 11.64], [-1.43, -0.82, 14.0], [-2.89, 5.07, 16.36], [-1.26, 2.57, 31.5], [-1.99, 0.47, 30.26], [-3.44, 2.15, 29.03], [-1.27, 2.57, 26.4], [-2.0, 0.47, 25.16], [-3.45, 2.15, 23.92], [-1.27, 2.57, 21.45], [-2.0, 0.46, 20.22], [-3.49, 2.18, 18.96], [-4.9, 3.83, 31.5], [-5.62, 1.73, 30.26], [-5.63, -4.14, 29.03], [-4.9, 3.83, 26.4], [-5.63, 1.73, 25.16], [-5.63, -4.14, 23.92], [-4.91, 3.84, 21.46], [-5.63, 1.73, 20.26], [-5.65, -4.2, 18.97], [-1.99, 6.35, 31.5], [-2.72, 4.25, 30.26], [-2.72, -1.62, 29.03], [-1.99, 6.35, 26.4], [-2.72, 4.25, 25.16], [-2.72, -1.63, 23.92], [-2.01, 6.34, 21.47], [-2.73, 4.25, 20.22], [-2.72, -1.62, 18.93], [-4.17, 0.05, 31.5], [-4.9, -2.04, 30.26], [-6.35, -0.37, 29.03], [-4.18, 0.05, 26.4], [-4.9, -2.05, 25.16], [-6.36, -0.37, 23.92], [-4.16, 0.05, 21.47], [-4.9, -2.05, 20.22], [-6.32, -0.35, 18.98]], "largest_force_eV_per_A": 0.019}, "run_times": ["structure search with the learned potential PET-MAD and D3 (71 atoms): 116 s on 16 vCPUs (AMD EPYC).", "r²SCAN+rVV10 relaxation of a slab in our DFT code, 3 runs (35 to 71 atoms): 104 to 459 s each on 16 vCPUs (AMD EPYC, Intel Xeon).", "r²SCAN+rVV10 single point of a slab in our DFT code, 3 runs (35 to 71 atoms): 45 to 440 s each on 16 vCPUs (AMD EPYC, Intel Xeon)."]}